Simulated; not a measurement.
{"formula": "Er3Rh3Ga8", "space_group": "Immm", "property": "optical response and colour of a metal", "method": {"name": "r²SCAN", "program": "our DFT code", "known_error": "In our tests on 21 metals, its reflectance near 633 nm missed the measured one by 4 percentage points in the median, but by 19 to 28 in copper, TiN and AuAl₂, and in an earlier test by 38 in VN."}, "notes": ["The spectrum is that of independent particles, without local fields or spin–orbit coupling. The free electrons' damping isn't calculated, but taken as 0.1 eV. The transitions between bands are smeared by 0.1 eV, and their lifetimes, which would smooth peaks and dips, are left out.", "A reflectance is a flat surface's at normal incidence, and the colour is that of its mirror reflection in daylight. They and ε are means over polarisations. The film is free-standing and has that mean ε, and the sunlight is AM1.5G. The sphere is far smaller than the wavelength, and a value for a range is a mean over photon energy. The dip is the lowest clear local minimum from 390 to 750 nm, and its place is only rough.", "The 4f electrons of Er are held in the core, so every transition from or to them is missing.", "The lowest plasmon is taken as the first energy at which ε₁ rises through zero with an ε₂ under 2, or under 5 if that zero is sharp. The strongest peak of energy loss can lie far higher. Over 8 eV ε₁ often grazes zero, so the plasmon can be many eV wide, and another zero could have counted. Its energy hasn't been tested against measurement.", "The remaining notes are on the crystal's structure and ground state.", "Er is calculated as trivalent, with its 4f electrons held in the core, so their moment and levels are left out. Its PAW file is pslibrary's, regenerated with an added f projector that was set by agreement with VASP."], "values": {"unscreened_plasma_energy_of_free_electrons_eV": 3.2, "least_unscreened_plasma_energy_over_polarisations_eV": 2.39, "polarisation_of_plasmon_and_onset": "along b", "lowest_plasmon_eV": 14.44, "interband_onset_eV": null, "reflectance_percent": {"450 nm": 50, "550 nm": 51, "633 nm": 53, "650 nm": 52}, "permittivity_at_633_nm": {"ε1": 2.5, "ε2": 22}, "dip_in_reflectance": {"wavelength_nm": 480, "reflectance_percent": 48}, "interband_ε2": {"0.5 eV": 56, "0.75 eV": 44, "1 eV": 36, "1.25 eV": 26, "1.5 eV": 21, "2 eV": 22, "3 eV": 18, "5 eV": 9.0}, "colour_CIELAB": {"L*": 77, "a*": 2, "b*": 1, "C*": 2}, "sunlight_absorbed_by_an_opaque_piece_percent": 44, "daylight_through_a_10_nm_film_percent": 24, "width_of_hyperbolic_range_eV": 0.0, "absorption_of_a_small_sphere_in_water_um2_per_um3": {"400 to 700 nm": 13, "700 to 1350 nm": 5.6}, "mean_interband_ε2_from_800_to_2500_nm": 35}, "structure": {"cell": {"a": 4.141, "b": 9.682, "c": 12.225}, "sites": [["Er", "2a", 0, 0, 0], ["Er", "4i", 0, 0, 0.3313], ["Rh", "2d", 0.5, 0, 0.5], ["Rh", "4h", 0, 0.223, 0.5], ["Ga", "8l", 0, 0.2826, 0.1229], ["Ga", "8l", 0, 0.3701, 0.3293]], "relaxed_in": "r²SCAN", "starting_structure": "a calculated one from the Materials Project"}, "ground_state": {"method": "r²SCAN", "program": "our DFT code", "energy_above_hull_meV_per_atom": 39, "magnetic_order_without_4f_moments": "none"}, "notes_on_the_results": {"notes": ["The free electrons' plasma energy is 3.20 eV (3.4 along a, 3.7 along b and 2.4 along c). The plasmon is given for light polarised along b, where the crystal conducts best. That polarisation's ε₁ first rises through zero at 1.64 eV, but with an ε₂ of 16 that is too damped to count as a plasmon. The lowest zero that is sharp, or has little loss, is the plasmon at 14.44 eV.", "For light polarised along b, the ε₂ of the transitions between bands is already over 1 at 0.3 eV, the lowest energy that is looked at, so no onset is given. A clear window, in which it stays under 1 just above the plasmon, is looked for only where the plasmon lies under 5 eV.", "At 633 nm, by axis, ε is −1.8 + 30i along a, 3.0 + 18i along b and 6.3 + 18i along c. Depending on the polarisation, it reflects 61% along a, 49% along b and 48% along c, a contrast of 13 points.", "The absorption of a small sphere of it in water has no strong, clear peak between 0.5 and 5 eV, but rises to 56 μm² per μm³ by 5 eV. The sphere's plasmon needs ε₁ near −3.5 and a small ε₂.", "From 0.52 eV to 1.64 eV, ε₁ is negative for one polarisation and positive for another, and that is the widest of several such stretches. But to count as hyperbolic it has to be larger in size than ε₂ in both, and no such range is 0.05 eV wide. Within that stretch it comes nearest at 0.72 eV, where ε is 1.1 + 33i along a, −38 + 58i along b and 18 + 49i along c."]}, "run_times": {"this_property": ["Our DFT code, r²SCAN single point with independent-particle optics (14 atoms, 288 k-points, 103 empty bands): 60 min on 4 vCPUs (AMD EPYC)."]}}